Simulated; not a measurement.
{"formula": "Y3PdGe3", "space_group": "C2/m", "property": "plasma frequency and Fermi velocity", "method": {"name": "r²SCAN", "program": "The DFT code and BoltzTraP2 26.3.1", "known_error": "In our tests on 28 metals, its plasma frequencies missed the measured ones by 13% in the median and were mostly too high, most of all in the magnets Fe and FeSn, at 1.7 and 2.6 times the measured."}, "notes": ["BoltzTraP2 interpolated the bands from 614 irreducible k-points. The sums over the Fermi surface are at 300 K, without spin–orbit coupling. The plasma frequency is Drude's, unscreened. All electrons are taken to have one mean free path λ, which isn't calculated. Correlations that make electrons heavier are left out."], "structure": {"cell": {"a": 10.676, "b": 4.287, "c": 13.925, "beta": 109.93}, "sites": [["Y", "4i", 0.0309, 0, 0.3795], ["Y", "4i", 0.1003, 0, 0.9227], ["Y", "4i", 0.2417, 0, 0.2274], ["Pd", "4i", 0.2561, 0, 0.6008], ["Ge", "4i", 0.3736, 0, 0.4527], ["Ge", "4i", 0.3758, 0, 0.9232], ["Ge", "4i", 0.4676, 0, 0.768]], "relaxed_in": "r²SCAN", "starting_structure": "a calculated one from the Alexandria database"}, "values": {"plasma_frequency_eV": 2.48, "rms_fermi_velocity_1e5_m_per_s": 3.5, "resistivity_times_mean_free_path_1e-16_ohm_m2": 29.6, "lowest_plasma_frequency_eV": 2.22, "highest_plasma_frequency_eV": 2.94, "resistivity_times_mean_free_path_along_best_axis_1e-16_ohm_m2": 22.0, "resistivity_times_mean_free_path_along_worst_axis_1e-16_ohm_m2": 36.6}, "ground_state": {"method": "r²SCAN", "program": "dft", "energy_above_hull_meV_per_atom": 2, "magnetic_order": "none"}, "notes_on_the_results": {"notes": ["The plasma frequency is 2.94 eV at 14° from [10−1], 2.22 along b and 2.22 along [101], with a root mean square of 2.48. On their own k-mesh, these sums have 0.41 states per eV and atom at the Fermi level.", "The resistivity times λ is 22.0 × 10⁻¹⁶ Ω m² at 13° from [10−1], 34.9 at 3° from [101] and 36.6 along b, with a harmonic mean of 29.6."]}, "run_times": {"this_property": ["r²SCAN single point with band energies, 5 runs (14 atoms, 144 k-points): from 20 s (bands at 82 k-points) to 81 s (bands at 614 k-points) on 16 vCPUs, summing to 3.1 min.", "BoltzTraP2, band interpolation and Boltzmann transport, 3 runs (14 atoms): from 2 s (7 bands, 82 irreducible k-points) to 4 s (7 bands, 614 irreducible k-points) on 4 vCPUs (AMD EPYC), summing to 8 s.", "Together these used 50 vCPU-minutes."]}}